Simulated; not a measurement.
{"formula": "KAg3O2", "space_group": "Ibam", "property": "electric field gradients and quadrupole couplings", "method": {"name": "r²SCAN", "program": "dft", "known_error": "In our tests on 74 crystals, 83 quadrupole couplings of various elements lay typically 10% from the measured ones, and within 25% four times in five, though small ones can be far off."}, "notes": ["The gradients are for atoms at rest. Vzz is the tensor's principal value of largest size. A coupling is the size of eQVzz/h, for the isotope's tabulated quadrupole moment Q (Stone, IAEA, INDC(NDS)-0833, 2021). A site's number counts its element's sites in the structure's order.", "The remaining notes are on the crystal's structure and ground state.", "r²SCAN puts Cu's and Ag's filled d levels too high, so such a compound's gap is typically 0.8 to 1.5 eV too narrow, and can close."], "values": {"sites": {"K": {"Vzz_1e21_V_per_m2": 1.46, "asymmetry": 0.43, "Vzz_axis": "along c", "isotope": "39K", "quadrupole_coupling_size_MHz": 2.14, "highest_NQR_line_MHz": 1.1}, "Ag1": {"Vzz_1e21_V_per_m2": -19.3, "asymmetry": 0.18}, "Ag2": {"Vzz_1e21_V_per_m2": -19.9, "asymmetry": 0.28}, "O": {"Vzz_1e21_V_per_m2": -5.91, "asymmetry": 0.77, "isotope": "17O", "quadrupole_coupling_size_MHz": 3.66, "highest_NQR_line_MHz": 1.01}}}, "structure": {"cell": {"a": 6.347, "b": 11.073, "c": 6.185}, "sites": [["K", "4a", 0, 0, 0.25], ["Ag", "4d", 0.5, 0, 0], ["Ag", "8e", 0.25, 0.25, 0.25], ["O", "8j", 0.2491, 0.1238, 0]], "relaxed_in": "r²SCAN", "starting_structure": "a calculated one from the Alexandria database"}, "ground_state": {"method": "r²SCAN", "program": "dft", "energy_above_hull_meV_per_atom": 16, "magnetic_order": "none"}, "run_times": {"this_property": ["r²SCAN single point with electric field gradients (12 atoms, 180 k-points): 10 s on 4 vCPUs (AMD EPYC)."]}}